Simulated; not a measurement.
{"formula": "Rb2BiPaO6", "space_group": "Fm-3m", "property": "relaxed structure and formation energy", "method": {"name": "r²SCAN", "program": "dft", "known_error": "On compounds of Pa to Cm in our tests, with or without rVV10, it missed over 50 measured formation enthalpies by 0.07 to 0.08 eV per atom and 147 volumes by 2.2% on average. Its competing phases and elements may have used any of our builds. Put on one zero, their energies agreed within 0.13 meV per atom in nine of ten, but about one magnetic run in fifty ended in another state."}, "notes": ["A learned potential took the relaxation's first steps, and DFT finished it. No distortion of lower symmetry was looked for, except any that an order of spins or orbitals brings, so the crystal may be unstable against one.", "The values with spin–orbit coupling rest on a further run, with no atom moved. All the others leave it out. With Pa to Cm we haven't tested the coupling's effect on the formation energy against measurement, and it can differ much between functionals and between programs.", "The hull is built from a list of measured and predicted phases of these elements, in the same method. Most of those were relaxed by a learned potential and then loosely by DFT, which in a few left the potential's cell as it was.", "In our tests the cohesive energies of Th to Cm missed by up to 1 eV per atom.", "Without spin–orbit coupling, which lowers free atoms of Tl, Pb, Bi and Po, the cohesive energy is too high.", "The formation energy is relative to bcc Rb, rhombohedral Bi, tetragonal Pa and O₂ molecules.", "Our list of phases has no other structure of this formula, so none was compared.", "Few compounds of Pa have been made, so a missing competing phase is likelier than usual.", "Protactinium has no stable isotope, so this crystal is radioactive.", "Where empty 5f levels set the gap, that in r²SCAN can be far narrower than a hybrid functional's, and we haven't tested it against measurement.", "With spin–orbit coupling a gap in r²SCAN is usually too narrow, so it needn't be nearer the real one than the gap without."], "structure": {"cell": {"a": 8.588}, "sites": [["Rb", "8c", 0.25, 0.25, 0.25], ["Bi", "4a", 0, 0, 0], ["Pa", "4b", 0.5, 0.5, 0.5], ["O", "24e", 0.2477, 0, 0]], "relaxed_in": "r²SCAN", "before_relaxation": {"source": "a calculated one from the Alexandria database", "space_group": "Fm-3m", "cell": {"a": 8.697}, "sites": [["Rb", "8c", 0.25, 0.25, 0.25], ["Bi", "4a", 0, 0, 0], ["Pa", "4b", 0.5, 0.5, 0.5], ["O", "24e", 0.2501, 0, 0]]}}, "values": {"formation_energy_eV_per_atom": -2.33, "energy_above_hull_meV_per_atom": 0, "cohesive_energy_eV_per_atom": 5.05, "band_gap_eV": 1.93, "gap_is_direct": false, "least_direct_gap_eV": 1.96, "density_g_per_cm3": 7.41, "volume_Å3_per_atom": 15.83, "magnetic_order": "none", "formation_energy_with_spin_orbit_eV_per_atom": -2.295, "band_gap_with_spin_orbit_eV": 1.69, "least_direct_gap_with_spin_orbit_eV": 2.0, "dimensions_of_bonding": 3, "is_polar": false, "nearest_neighbours_Å": {"Bi–O": 2.13, "Pa–O": 2.17, "Rb–O": 3.04}, "neighbours": {"Rb": "12 O at 3.04 Å [RbO₁₂ cuboctahedron]", "Bi": "6 O at 2.13 Å [BiO₆ octahedron]", "Pa": "6 O at 2.17 Å [PaO₆ octahedron]", "O": "1 Bi at 2.13 Å, 1 Pa at 2.17 Å and 4 Rb at 3.04 Å"}, "shortest_distances_of_other_pairs_Å": {"Rb–Bi": 3.72, "Rb–Pa": 3.72}, "lowest_mixture_of_other_formulas": [{"formula": "RbBiO3", "space_group": "R-3", "share_of_atoms": 0.5, "formation_energy_eV_per_atom": -1.264, "structure_is_by_analogy": true}, {"formula": "RbPaO3", "space_group": "Pm-3m", "share_of_atoms": 0.5, "formation_energy_eV_per_atom": -3.357, "structure_is_from": "the Materials Project"}], "energy_above_that_mixture_meV_per_atom": -20}, "notes_on_the_results": {"notes": ["Through its 6 O, Bi shares corners with 6 Pa. Through its 6 O, Pa shares corners with 6 Bi. That count leaves out Rb.", "The relaxed crystal is itself among the listed phases, one from our own calculations.", "No moments survive from a start with parallel spins.", "The band gap is indirect, from Γ to X. The least direct gap lies at X."]}, "run_times": {"relaxation_and_ground_state": ["The learned potential PET-MAD, first guess at the structure, which DFT may not use (10 atoms): 18 s on 4 vCPUs (AMD EPYC).", "r²SCAN single point, 3 runs (10 atoms): from 6 s (4×4×4 k-mesh) to 7 s (6×6×6 k-mesh) on 4 vCPUs, summing to 20 s.", "r²SCAN relaxation (10 atoms, 4×4×4 k-mesh, 4 steps): 9 s on 4 vCPUs (Intel Xeon).", "r²SCAN single point with band energies, 2 runs (10 atoms, 4×4×4 k-mesh): 7 s (bands at 32 k-points) and 8 s (bands at 22 k-points) on 4 vCPUs (AMD EPYC).", "r²SCAN+SOC single point with band energies (10 atoms, 4×4×4 k-mesh, bands at 9 k-points): 12 s on 4 vCPUs (Intel Xeon).", "r²SCAN+SOC single point with band energies (10 atoms, 4×4×4 k-mesh, with a search for the band edges over many further k-points): 7 s on 16 vCPUs (AMD EPYC).", "Together these used 6.8 vCPU-minutes."]}}